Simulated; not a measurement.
{"formula": "Ga3AlSb4", "space_group": "P-43m", "property": "point defect", "of": {"defect": "O on Sb's site"}, "method": {"name": "HSE06 supercell at one k-point, with the atoms held where r²SCAN+rVV10 left them after a search in PBEsol, and corrected for its size", "program": "VASP 6.6.1, with our DFT code for the band gap and the permittivities, and pydefect 0.10.1 for the correction", "known_error": "Twenty donors' levels were 0.13 eV from measured ones on average, but the eight deeper than 0.1 eV were 0.3 off and the worst 1.2."}, "notes": ["Charges from +1 to −1 were calculated, in a supercell of 48 atoms whose images lie 10.6 Å apart. There, at one mean-value k-point, away from Γ, VASP relaxed ten defect structures with PBEsol, and then, with r²SCAN+rVV10, the best at each charge that the defect held. A relaxation stops, often at its first step in the second functional, once it is predicted to gain under 4 meV more in the first or 8 meV in the second, and that gain is counted. One that runs out of steps may have up to 50 meV left. The size correction (after Kumagai and Oba) uses a static permittivity of 14.8.", "Only the nearest neighbours are listed, so longer bonds may be left out.", "The remaining notes are on the crystal's structure and ground state.", "Without spin–orbit coupling, a narrow gap in r²SCAN+rVV10 of a compound of Sb, Te, Hg or Tl can be too wide as well as too narrow.", "With spin–orbit coupling a gap in r²SCAN+rVV10 is usually too narrow, so it needn't be nearer the real one than the gap without."], "structure": {"cell": {"a": 6.119}, "sites": [["Ga", "3c", 0, 0.5, 0.5], ["Al", "1a", 0, 0, 0], ["Sb", "4e", 0.2507, 0.2507, 0.2507]], "relaxed_in": "r²SCAN+rVV10", "starting_structure": "an ordered model of a disordered alloy, made by putting other elements into a structure from the Materials Project or the Crystallography Open Database and relaxing it with the learned potential PET-OMat"}, "values": {"host_band_gap_eV": 1.06, "stable_charges": [1, -1], "transition_levels": [{"charges": "+1/-1", "above_valence_band_eV": 0.62, "below_conduction_band_eV": 0.44}]}, "ground_state": {"method": "r²SCAN+rVV10", "program": "our DFT code", "energy_above_hull_meV_per_atom": 2, "magnetic_order": "none"}, "notes_on_the_results": {"notes": ["VASP then ran HSE06 on three of the defect's structures and on the perfect cell, with the atoms held. Those are the states that were stable in r²SCAN or might become so, and the hybrid hasn't tested any other charge. The valence-band top is the perfect cell's highest level, moved by r²SCAN's step from its k-point to the true top, and the gap of 1.1 eV is HSE06's by our DFT code. These values leave out spin–orbit coupling, which narrows the ground state's gap by 0.22 eV.", "As the Fermi level rises through the gap, the defect's charge goes from +1 to −1. (+1/−1) lies 0.62 eV above the valence-band top and 0.44 eV below the conduction-band bottom. It takes more than one electron at once (negative U), and there the charge 0 lies 0.11 eV higher.", "Counting from the valence-band top, the study from r²SCAN+rVV10's energies, in the same gap, has (+1/−1) at 0.42 eV.", "At a charge of +1, it has 1 Al at 1.84 Å and 2 Ga at 2.07 Å, where Sb had 3 Ga at 2.65 Å and 1 Al at 2.66 Å, and lies 0.7 Å off the site. At a charge of −1, it has 1 Al at 1.84 Å and 2 Ga at 2.02 Å, where Sb had 3 Ga at 2.65 Å and 1 Al at 2.66 Å, and lies 0.9 Å off the site, and one Al atom has moved 1.2 Å towards the defect's site."]}, "run_times": {"this_property": ["Our DFT code, r²SCAN single point, 2 runs (8 atoms): 6 s (54 k-points) and 10 s (256 k-points) on 4 vCPUs (AMD EPYC).", "Our DFT code, r²SCAN single point with band energies, 3 runs (8 atoms, 5×5×5 k-mesh): from 6 s (bands at 4 k-points) to 12 s (bands at 36 k-points) on 4 vCPUs (AMD EPYC), summing to 27 s.", "Our DFT code, HSE06 single point with band energies (8 atoms, 5×5×5 k-mesh, bands at 2 k-points): 44 s on 16 vCPUs (AMD EPYC).", "Our DFT code, r²SCAN DFPT Γ-point phonons, permittivity and Born charges with their ground state (8 atoms, 256 k-points, 256-point k-mesh for the density and further k-points of its own for the field's response): 49 s on 16 vCPUs (AMD EPYC).", "pydefect, finite-size charge corrections, 11 runs: 2 to 3 s each on 4 vCPUs, summing to 25 s.", "Its runs, timed or not, include those on the perfect crystal, and the semilocal search for the defect's structures."]}}